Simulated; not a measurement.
{"material": "amorphous Ge₃₂Sb₂₇Te₂₄Se₁₇", "family": "infrared chalcogenide glasses", "design": {"base": "Ge", "second": "Te", "second_percent": 24, "third": "Sb", "third_percent": 27, "fourth": "Se", "fourth_percent": 17}, "nominal_atomic_percent": {"Ge": 32.0, "Sb": 27.0, "Se": 17.0, "Te": 24.0}, "method": "One cell of this glass, which learned potentials quenched from the melt and DFT then relaxed. One cell's values scatter about the glass's. The melts were cooled under a load, which was chosen to bring six trial glasses near their measured densities. So fast a quench leaves more disorder than a real glass has, and the composition may really crystallise or unmix. VASP then calculated the cells in r²SCAN+rVV10 at one k-point, without spin. A cell counts as relaxed if no force is over 0.15 eV/Å. A learned potential proposes how the ions follow a strain or a field, and directions in which it slides are pinned. That can leave one cell's modulus a fifth too high. The moduli are Voigt's averages, an upper bound. Neighbours are counted within 0.4 Å of the sum of their covalent radii but not across four-membered rings, and their means are over the atoms. The mean bond length averages each kind of bond's median. The formation energy is from the elements' crystals and molecules, whose runs had their own cutoff and k-meshes, with no correction. The electrons' responses are plain r²SCAN's. The spectrum is of independent electrons on a finer mesh, with the empty bands raised by HSE06's shift. Tauc's line is fitted where α is 100,000 to 400,000 per cm. The index is at 1550 nm, from that spectrum alone. The index leaves out the defects' absorption, below the Tauc gap or under 0.25 eV in r²SCAN. A nearly gapless cell's index can be a fifth from the others'.", "check_against_measurements": {"summary": "Against measurements on chalcogenide films and glasses, this method's mean error, and its root-mean-square error in a change, were: density 3% low and 4% (32 cases, and 1 with no value); Young's modulus 14% low and 20% (32 cases); index 7% high and 11% (18 cases); dielectric constant κ 4% high and 24% (8 cases, and 2 with no value); Tauc gap 22% low and 29% (27 cases). Over amorphous materials of all sorts, they were 1% high and 2% for 50 bond lengths, and 1% high and 13% for 53 coordination numbers. Between like materials the Tauc gap did no better than predicting no change. There were too few cases to judge dielectric constant κ. No formation energy or thermal conductivity was compared.", "properties": {"density": {"bar": "met", "least_change_taken_as_resolved": "10%"}, "Young's modulus": {"bar": "missed, with an error in a change of 20%, against a bar of 13% and 44% for predicting no change", "least_change_taken_as_resolved": "22%"}, "refractive index": {"bar": "missed, with an error in a change of 11%, against a bar of 3.5% and 22% for predicting no change", "least_change_taken_as_resolved": "13%"}, "mean bond length": {"bar": "missed, with an error in a change of 2.7% among films, against a bar of 2% and 22% for predicting no change", "least_change_taken_as_resolved": "4%"}, "mean coordination number": {"bar": "missed, with an error in a change of 13% (15% among films), against a bar of 10% and 69% for predicting no change", "least_change_taken_as_resolved": "17%"}}, "failed": {"Tauc gap, between like materials": "an error in a change of 29%, against a bar of 9% and 24% for predicting no change"}}, "atoms_in_the_cell": {"Ge": 31, "Sb": 26, "Se": 17, "Te": 23}, "density_g_per_cm3": 5.453, "youngs_modulus_gpa": 30.07, "mean_coordination": 3.052, "mean_bond_length_angstrom": 2.683, "formation_energy_ev_per_atom": 0.009, "refractive_index": 4.674, "tauc_gap_ev": 0.622, "bulk_modulus_gpa": 21.986, "shear_modulus_gpa": 11.819, "hse06_gap_between_levels_at_gamma_ev": 0.903, "failures": ["It gave no response to a field. Its Born charges missed their sum rule by over 0.1 e an atom, as a stalled run's can, and it is left out."], "structure_from_the_learned_potential": {"cubic_cell_side_angstrom": 14.227, "positions_angstrom": {"Ge": [[12.232, 10.337, 10.487], [8.609, 11.897, 12.839], [12.227, 10.825, 2.885], [9.565, 6.632, 14.133], [4.429, 5.481, 10.328], [5.321, 11.277, 10.547], [0.807, 1.72, 12.284], [4.681, 9.927, 1.48], [3.343, 12.699, 5.21], [5.106, 1.474, 0.375], [0.242, 8.629, 8.025], [1.189, 9.356, 11.19], [13.522, 3.061, 9.666], [13.429, 0.149, 7.286], [10.616, 8.039, 1.626], [10.804, 6.463, 3.529], [0.228, 11.907, 0.283], [12.442, 3.439, 6.068], [2.201, 3.624, 13.068], [3.634, 5.918, 1.447], [3.845, 5.763, 3.866], [4.323, 1.268, 2.79], [10.664, 5.562, 10.27], [7.348, 12.59, 10.886], [10.394, 13.549, 12.788], [6.717, 5.603, 9.239], [12.246, 13.331, 0.199], [5.767, 5.236, 0.409], [8.36, 6.839, 7.796], [8.614, 9.623, 10.037], [13.186, 5.1, 13.141]], "Sb": [[7.662, 0.8, 0.915], [1.471, 0.207, 0.175], [12.507, 2.688, 12.204], [5.377, 6.392, 5.907], [6.49, 3.614, 7.481], [6.999, 7.344, 13.566], [10.398, 10.004, 4.883], [9.006, 12.141, 8.859], [1.808, 3.934, 1.431], [4.99, 14.138, 6.96], [8.9, 9.912, 2.294], [3.215, 8.138, 12.483], [0.896, 12.272, 8.616], [2.729, 4.891, 7.182], [2.487, 8.302, 1.049], [7.866, 12.492, 4.569], [8.94, 1.585, 12.65], [8.079, 6.06, 4.157], [6.672, 8.121, 2.128], [4.881, 3.502, 12.81], [3.563, 8.638, 6.172], [9.643, 0.039, 6.094], [12.628, 0.227, 3.579], [6.542, 0.826, 11.155], [7.327, 3.898, 2.156], [14.048, 6.016, 1.277]], "Se": [[2.644, 13.871, 3.19], [11.916, 12.969, 5.824], [2.222, 9.946, 9.074], [12.553, 9.301, 1.013], [10.807, 12.74, 2.078], [10.134, 7.832, 9.134], [4.076, 3.347, 8.973], [0.096, 12.011, 2.839], [9.252, 9.642, 12.393], [12.937, 10.672, 8.06], [1.282, 11.786, 6.021], [11.396, 6.699, 12.437], [3.945, 13.935, 13.543], [3.03, 6.889, 8.807], [13.685, 7.933, 10.303], [1.127, 1.491, 9.884], [0.02, 11.402, 11.562]], "Te": [[1.16, 5.58, 11.713], [7.702, 1.289, 8.652], [4.547, 10.486, 4.152], [4.001, 3.209, 4.546], [0.292, 1.748, 5.417], [11.958, 7.775, 5.445], [11.566, 1.898, 8.231], [6.04, 8.904, 9.665], [9.73, 4.199, 0.766], [6.499, 0.771, 4.312], [7.874, 8.689, 6.03], [6.502, 11.718, 6.969], [1.668, 6.982, 4.806], [8.251, 4.873, 11.183], [10.327, 1.962, 4.137], [12.653, 4.604, 3.295], [12.758, 1.597, 0.905], [11.337, 13.148, 10.418], [4.077, 10.824, 12.784], [14.018, 4.953, 7.915], [9.29, 4.698, 6.538], [6.97, 12.253, 0.572], [3.808, 13.212, 9.479]]}}, "structure_relaxed_by_dft": {"cubic_cell_side_angstrom": 14.346, "positions_angstrom": {"Ge": [[12.332, 10.483, 10.639], [8.675, 12.042, 12.962], [12.251, 10.989, 2.913], [9.722, 6.671, 14.289], [4.547, 5.324, 10.339], [5.398, 11.311, 10.755], [0.785, 1.74, 12.412], [4.743, 10.004, 1.568], [3.447, 12.696, 5.248], [5.078, 1.517, 0.344], [0.182, 8.731, 8.109], [1.129, 9.396, 11.314], [13.669, 3.034, 9.726], [13.537, 0.051, 7.191], [10.822, 8.15, 1.606], [10.981, 6.612, 3.544], [0.248, 12.126, 0.39], [12.622, 3.48, 6.127], [2.187, 3.679, 13.138], [3.641, 5.967, 1.448], [3.807, 5.75, 3.889], [4.359, 1.183, 2.791], [10.71, 5.64, 10.357], [7.408, 12.701, 10.983], [10.48, 13.693, 12.89], [6.835, 5.584, 9.255], [12.37, 13.502, 0.179], [5.817, 5.289, 0.388], [8.454, 6.929, 7.841], [8.651, 9.696, 10.166], [13.222, 5.091, 13.21]], "Sb": [[7.658, 0.824, 0.947], [1.502, 0.32, 0.24], [12.584, 2.677, 12.212], [5.395, 6.207, 5.943], [6.779, 3.611, 7.401], [7.135, 7.407, 13.732], [10.24, 10.139, 4.901], [9.066, 12.163, 8.966], [1.775, 4.003, 1.397], [4.993, 14.266, 7.014], [9.022, 9.971, 2.239], [3.175, 8.209, 12.639], [0.896, 12.391, 8.641], [2.902, 4.872, 7.189], [2.532, 8.404, 1.125], [7.778, 12.634, 4.489], [8.934, 1.566, 12.781], [8.214, 6.172, 4.116], [6.8, 8.187, 2.17], [4.871, 3.568, 12.896], [3.743, 8.534, 6.466], [9.658, 0.033, 6.008], [12.582, 0.312, 3.547], [6.58, 0.851, 11.206], [7.459, 4.018, 2.186], [14.144, 6.087, 1.18]], "Se": [[2.906, 13.663, 3.063], [11.919, 13.039, 5.799], [2.197, 9.997, 9.193], [12.689, 9.518, 0.966], [10.856, 12.899, 2.026], [10.175, 7.949, 9.249], [4.28, 3.295, 8.903], [14.285, 12.325, 2.918], [9.298, 9.759, 12.505], [13.047, 10.819, 8.183], [1.364, 11.821, 6.094], [11.482, 6.79, 12.524], [3.911, 14.145, 13.522], [3.081, 6.825, 8.956], [13.742, 8.0, 10.388], [1.171, 1.499, 10.013], [0.009, 11.449, 11.774]], "Te": [[1.108, 5.654, 11.827], [7.844, 1.296, 8.722], [4.598, 10.422, 4.313], [3.895, 3.138, 4.53], [0.292, 1.702, 5.353], [11.951, 8.012, 5.529], [11.754, 1.847, 8.227], [6.096, 8.963, 9.831], [9.89, 4.222, 0.803], [6.514, 0.849, 4.42], [7.823, 8.81, 6.149], [6.534, 11.909, 7.022], [1.749, 7.089, 5.012], [8.3, 4.93, 11.309], [10.247, 2.048, 4.178], [12.919, 4.79, 3.354], [12.888, 1.668, 0.921], [11.41, 13.264, 10.481], [4.108, 10.866, 12.991], [14.073, 4.96, 8.022], [9.506, 4.822, 6.658], [7.026, 12.381, 0.599], [3.902, 13.13, 9.523]]}}, "run_times": ["melt and quench on a learned NEP in LAMMPS, and an anneal on PET-MAD-S 1.6, 6 runs (97 to 103 atoms): 1,117 to 1,240 s each on 4 vCPUs (AMD EPYC).", "r²SCAN+rVV10 relaxation in VASP, 6 runs (97 to 103 atoms): 322 to 1,693 s each on 16 vCPUs (AMD EPYC).", "r²SCAN response to a field in VASP, 3 runs (97 to 103 atoms): 3,188 to 6,381 s each on 16 vCPUs (AMD EPYC).", "r²SCAN+rVV10 elastic constants in VASP, 6 runs (97 to 103 atoms): 808 to 1,514 s each on 16 vCPUs (AMD EPYC, Intel Xeon).", "HSE06 levels in VASP, 4 runs (97 to 103 atoms): 166 to 208 s each on 16 vCPUs (AMD EPYC, Intel Xeon).", "r²SCAN optical spectrum in VASP, 4 runs (97 to 103 atoms): 526 to 618 s each on 16 vCPUs (AMD EPYC, Intel Xeon).", "r²SCAN+rVV10 force constants in VASP, 2 runs (103 atoms): 636 to 712 s each on 16 vCPUs (AMD EPYC).", "r²SCAN response to a field in VASP, with no result: 6,693 s on 16 vCPUs (AMD EPYC)."]}